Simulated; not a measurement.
{"formula": "Ba2Zn6GaAl", "space_group": "C2/m", "property": "optical response and colour of a metal", "method": {"name": "r²SCAN", "program": "dft", "known_error": "In our tests on 21 metals, its reflectance near 633 nm missed the measured one by 4 percentage points in the median, but by 19 to 28 in copper, TiN and AuAl₂, and in an earlier test by 38 in VN."}, "notes": ["The spectrum is that of independent particles, without local fields or spin–orbit coupling. The free electrons' damping isn't calculated, but taken as 0.1 eV. The transitions between bands are smeared by 0.1 eV, and their lifetimes, which would smooth peaks and dips, are left out.", "A reflectance is a flat surface's at normal incidence, and the colour is that of its mirror reflection in daylight. They and ε are means over polarisations. The film is free-standing and has that mean ε, and the sunlight is AM1.5G. The sphere is far smaller than the wavelength, and a value for a range is a mean over photon energy.", "The lowest plasmon is taken as the first energy at which ε₁ rises through zero with an ε₂ under 2, or under 5 if that zero is sharp. The strongest peak of energy loss can lie far higher. Over 8 eV ε₁ often grazes zero, so the plasmon can be many eV wide, and another zero could have counted. Its energy hasn't been tested against measurement."], "structure": {"cell": {"a": 13.027, "b": 5.42, "c": 8.613, "beta": 131.55}, "sites": [["Ba", "4i", 0.2531, 0, 0.8196], ["Zn", "4i", 0.2524, 0, 0.4142], ["Zn", "8j", 0.0394, 0.246, 0.2896], ["Ga", "2a", 0, 0, 0], ["Al", "2d", 0, 0.5, 0.5]], "relaxed_in": "r²SCAN", "starting_structure": "a calculated one from the Alexandria database"}, "values": {"unscreened_plasma_energy_of_free_electrons_eV": 3.65, "least_unscreened_plasma_energy_over_polarisations_eV": 2.49, "polarisation_of_plasmon_and_onset": "in the direction in which the crystal conducts best", "lowest_plasmon_eV": 10.53, "interband_onset_eV": null, "reflectance_percent": {"450 nm": 59, "550 nm": 60, "633 nm": 59, "650 nm": 59}, "permittivity_at_633_nm": {"ε1": -4.3, "ε2": 21}, "interband_ε2": {"0.5 eV": 83, "0.75 eV": 58, "1 eV": 45, "1.25 eV": 32, "1.5 eV": 24, "2 eV": 20, "3 eV": 12, "5 eV": 4.3}, "plasmonic_quality_−ε1/ε2_at_633_nm": 0.21, "colour_CIELAB": {"L*": 82, "a*": -2, "b*": 1, "C*": 2}, "sunlight_absorbed_by_an_opaque_piece_percent": 36, "daylight_through_a_10_nm_film_percent": 22, "width_of_hyperbolic_range_eV": 0.0, "absorption_of_a_small_sphere_in_water_um2_per_um3": {"400 to 700 nm": 17, "700 to 1350 nm": 4.9}, "mean_interband_ε2_from_800_to_2500_nm": 46}, "ground_state": {"method": "r²SCAN", "program": "dft", "energy_above_hull_meV_per_atom": 91, "magnetic_order": "none"}, "notes_on_the_results": {"notes": ["The free electrons' plasma energy is 3.65 eV (4.2 along c, 4.0 along b and 2.5 perpendicular to the bc plane). The plasmon is given for light polarised in the direction in which the crystal conducts best. With the transitions between bands, the lowest plasmon lies at 10.53 eV, where that polarisation's ε₁ rises through zero and ε₂, with the free electrons' part, is 0.62.", "For light polarised in the direction in which the crystal conducts best, the ε₂ of the transitions between bands is already over 1 at 0.3 eV, the lowest energy that is looked at, so no onset is given. A clear window, in which it stays under 1 just above the plasmon, is looked for only where the plasmon lies under 5 eV.", "At 633 nm, depending on the polarisation, the reflectance runs from 58 to 61%, a contrast of 4 points by the unrounded values.", "The absorption of a small sphere of it in water has no strong, clear peak between 0.5 and 5 eV, but rises to 120 μm² per μm³ by 5 eV. The sphere's plasmon needs ε₁ near −3.5 and a small ε₂.", "From 0.3 eV, the lowest energy that is looked at, to 0.84 eV, ε₁ is negative for one polarisation and positive for another. But to count as hyperbolic it has to be larger in size than ε₂ in both, and no such range is 0.05 eV wide. Within that stretch it comes nearest at 0.48 eV, where ε is −40 + 101i along c and 24 + 69i perpendicular to the bc plane."]}, "run_times": {"this_property": ["r²SCAN single point with independent-particle optics (10 atoms, 288 k-points, 144-point k-mesh for the optics, 130 bands, k·p interpolation between the k-points): 42 s on 16 vCPUs (AMD EPYC)."]}}